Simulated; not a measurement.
{"formula": "NiSnBi", "space_group": "R-3m", "property": "Mössbauer parameters", "of": {"nucleus": "119Sn"}, "method": {"name": "r²SCAN+rVV10", "program": "dft", "known_error": "In our tests its isomer shifts missed 27 measured ones by 0.12 mm/s on average, and its splittings were typically a quarter off, and too large for tin(II)."}, "notes": ["The parameters are for atoms at rest. Velocities are for the γ ray of 23.87 keV. The splitting has the sign of eQVzz, for the excited level's tabulated quadrupole moment Q of −132 mb (Stone, IAEA, INDC(NDS)-0833, 2021).", "The isomer shift is against CaSnO₃ or SnO₂, from the density at the nucleus by a straight line that is fitted to the measured shifts of 27 sites. How well it ranks similar crystals hasn't been tested.", "Spin–orbit coupling is left out, which can move the gradients at and beside Sn and Bi. In our tests it moved some heavy elements' by next to nothing, and Bi's in Bi₂Se₃ by over half."], "structure": {"cell": {"a": 4.229, "c": 26.486}, "sites": [["Ni", "6c", 0, 0, 0.2314], ["Sn", "6c", 0, 0, 0.1307], ["Bi", "6c", 0, 0, 0.3862]], "relaxed_in": "r²SCAN+rVV10", "starting_structure": "a calculated one from the Alexandria database"}, "values": {"sites": {"Sn": {"isomer_shift_mm_per_s": 1.79, "quadrupole_splitting_mm_per_s": -0.56, "Vzz_1e21_V_per_m2": 6.81, "asymmetry": 0, "Vzz_axis": "along c (towards a neighbouring Ni)"}}}, "ground_state": {"method": "r²SCAN+rVV10", "program": "dft", "energy_above_hull_meV_per_atom": 101, "magnetic_order": "none"}, "notes_on_the_results": {"notes": ["By Löwdin's projections, Sn's valence shell holds 1.44 s and 2.72 p electrons, of which the p orbital along the axis of Vzz holds 0.87 electrons, and the two across it 0.92 each on average. These counts move charge from anions to cations, so they compare only between sites with like neighbours, and to about 0.03 electron. In our tests an imbalance of under 0.2 electron followed the gradient poorly. In a few test crystals an s electron was worth about +3.6 mm/s of shift, and a p electron −0.4."]}, "run_times": {"this_property": ["r²SCAN+rVV10 single point with electric field gradients, 2 runs (6 atoms): 9 s (3,200 k-points) and 11 s (1,350 k-points) on 16 vCPUs.", "r²SCAN+rVV10 single point (6 atoms, 722 k-points): 30 s on 4 vCPUs (Intel Xeon).", "Together these used 7.3 vCPU-minutes."]}}